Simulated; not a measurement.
{"formula": "Ba2GeO4", "space_group": "Pna2_1", "property": "Bader charges", "method": {"name": "r²SCAN, with Bader's analysis of the density", "program": "our DFT code", "known_error": "In our tests on over 100 crystals, our DFT code's and VASP's mean charges of an element differed by 0.01 e in the median, and by about 0.3 e at most, in perchlorates, where our DFT code's match a calculation with all the electrons."}, "notes": ["A Bader charge is not an oxidation state: in a salt it's usually smaller, and in an alloy it also counts how the atoms share the space.", "Our own script averages the atoms' charges, and gives any maximum of the density on a bond between two like atoms of a non-metal or metalloid to those atoms.", "The remaining notes are on the crystal's structure and ground state.", "The gap in r²SCAN is typically 20 to 30% too narrow, by our tests."], "values": {"mean_charges_e": {"Ba": 1.6, "Ge": 2.35, "O": -1.39}, "mean_basin_volumes_Å3": {"Ba": 23.9, "Ge": 7.8, "O": 15.9}}, "structure": {"cell": {"a": 15.185, "b": 6.017, "c": 10.447}, "sites": [["Ba", "4a", 0.046, 0.2349, 0], ["Ba", "4a", 0.1251, 0.7341, 0.226], ["Ba", "4a", 0.1252, 0.2274, 0.6211], ["Ba", "4a", 0.2044, 0.7304, 0.8414], ["Ge", "4a", 0.0149, 0.2604, 0.343], ["Ge", "4a", 0.2351, 0.7396, 0.5062], ["O", "4a", 0.0149, 0.9773, 0.7562], ["O", "4a", 0.0319, 0.4995, 0.7736], ["O", "4a", 0.0356, 0.7666, 0.9957], ["O", "4a", 0.1215, 0.7827, 0.4935], ["O", "4a", 0.129, 0.2927, 0.354], ["O", "4a", 0.2134, 0.1891, 0.8563], ["O", "4a", 0.2169, 0.4891, 0.0619], ["O", "4a", 0.2375, 0.0217, 0.1106]], "relaxed_in": "r²SCAN", "starting_structure": "a calculated one from the Materials Project"}, "ground_state": {"method": "r²SCAN", "program": "our DFT code", "energy_above_hull_meV_per_atom": 0, "magnetic_order": "none"}, "run_times": {"this_property": ["Our DFT code, r²SCAN single point with Bader charges (56 atoms, 40 k-points): 57 s on 16 vCPUs (AMD EPYC)."]}}